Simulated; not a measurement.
{"formula": "Sc3Ni4Zn2", "space_group": "C2/m", "property": "relaxed structure and formation energy", "method": {"name": "r²SCAN", "program": "dft", "known_error": "On alloys and other crystals with few anions or none in our tests, it missed measured formation enthalpies by 0.05 eV per atom and volumes by 1.5% on average. Its competing phases and elements may have used any of our builds. Put on one zero, their energies agreed within 0.13 meV per atom in nine of ten, but about one magnetic run in fifty ended in another state."}, "notes": ["A learned potential took the relaxation's first steps, and DFT finished it. No distortion of lower symmetry was looked for, except any that an order of spins or orbitals brings, so the crystal may be unstable against one.", "The hull is built from a list of measured and predicted phases of these elements, in the same method. Most of those were relaxed by a learned potential and then loosely by DFT, which in a few left the potential's cell as it was.", "In our tests the cohesive energies of 22 transition metals missed by 0.4 eV per atom on average, and a compound carries its elements' errors in proportion.", "The states at the Fermi level are averaged over about 0.1 eV.", "A label such as Sc1 counts that element's sites, in the structure's order.", "The formation energy is relative to hcp Sc (ferromagnetic in r²SCAN, unlike the real metal; the moments lower that metal by about 40 meV per Sc atom), ferromagnetic fcc Ni and hcp Zn.", "Our list of phases has no other structure of this formula, so none was compared."], "structure": {"cell": {"a": 8.766, "b": 4.057, "c": 7.775, "beta": 96.71}, "sites": [["Sc", "2a", 0, 0, 0], ["Sc", "4i", 0.3746, 0, 0.6183], ["Ni", "4i", 0.0817, 0, 0.6327], ["Ni", "4i", 0.2763, 0, 0.9161], ["Zn", "4i", 0.3125, 0, 0.2296]], "relaxed_in": "r²SCAN", "before_relaxation": {"source": "a calculated one from the Alexandria database", "space_group": "C2/m", "cell": {"a": 8.792, "b": 4.102, "c": 7.872, "beta": 96.42}, "sites": [["Sc", "2a", 0, 0, 0], ["Sc", "4i", 0.3736, 0, 0.6167], ["Ni", "4i", 0.0797, 0, 0.6338], ["Ni", "4i", 0.279, 0, 0.9158], ["Zn", "4i", 0.3128, 0, 0.2294]]}}, "values": {"formation_energy_eV_per_atom": -0.411, "energy_above_hull_meV_per_atom": 72, "cohesive_energy_eV_per_atom": 4.15, "band_gap_eV": 0.0, "states_at_fermi_level_per_eV_per_atom": 0.59, "unenhanced_sommerfeld_coefficient_mJ_per_K2_per_mol_of_atoms": 1.4, "density_g_per_cm3": 6.05, "volume_Å3_per_atom": 15.26, "magnetic_order": "none", "dimensions_of_bonding": 3, "is_polar": false, "nearest_neighbours_Å": {"Ni–Ni": 2.37, "Ni–Zn": 2.41, "Sc–Ni": 2.56}, "neighbours": {"Sc1": "8 Ni (2 at 2.58, 4 at 2.84 and 2 at 3.02 Å), 6 Zn (2 at 3.09 and 4 at 3.27 Å) and 4 Sc at 3.66 Å", "Sc2": "6 Ni at 2.56 to 2.87 Å, 4 Zn (1 at 2.86, 2 at 2.94 and 1 at 3.01 Å) and 5 Sc (1 at 3.03, 2 at 3.37 and 2 at 3.66 Å)", "Ni1": "2 Ni at 2.37 and 2.62 Å, 2 Zn at 2.43 Å and 6 Sc at 2.58 to 3.02 Å", "Ni2": "3 Zn (2 at 2.41 and 1 at 2.42 Å), 3 Ni (2 at 2.48 and 1 at 2.62 Å) and 4 Sc (1 at 2.56, 1 at 2.58 and 2 at 2.84 Å)", "Zn": "5 Ni (2 at 2.41, 1 at 2.42 and 2 at 2.43 Å) and 7 Sc at 2.86 to 3.27 Å"}, "lowest_mixture_of_other_formulas": [{"formula": "ScNiZn", "space_group": "Cmcm", "share_of_atoms": 0.667, "formation_energy_eV_per_atom": -0.48, "structure_is_by_analogy": true}, {"formula": "ScNi2", "space_group": "Fd-3m", "share_of_atoms": 0.333, "formation_energy_eV_per_atom": -0.488, "structure_is_from": "the Materials Project"}], "energy_above_that_mixture_meV_per_atom": 72}, "notes_on_the_results": {"notes": ["No lower state came from starting with parallel or opposed spins."]}, "run_times": {"relaxation_and_ground_state": ["The learned potential PET-OMat, first guess at the structure, which DFT may not use (9 atoms): 8 s on 4 vCPUs (AMD EPYC).", "r²SCAN single point, 3 runs (9 atoms): from 8 s (240 k-points, light settings) to 27 s (72 k-points, spin-polarised) on 4 vCPUs (Intel Xeon), summing to 60 s.", "r²SCAN single point, 9 runs: from 8 s (9 atoms, 240 k-points, spin-polarised, light settings) to 20 s (18 atoms, 120 k-points, spin-polarised, light settings) on 16 vCPUs (Intel Xeon), summing to 2.0 min.", "r²SCAN relaxation (9 atoms, 300 k-points, 6 steps): 18 s on 16 vCPUs (Intel Xeon).", "r²SCAN single point with band energies (9 atoms, 360 k-points, bands at 432 k-points): 20 s on 16 vCPUs (Intel Xeon).", "Together these used 47 vCPU-minutes."]}}